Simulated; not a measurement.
{"formula": "Sr2CaMoO6", "space_group": "P2_1/c", "property": "point defect", "of": {"defect": "La on Sr's site"}, "method": {"name": "r²SCAN supercell at one k-point, searched from several starting structures in PBEsol, corrected for its size, and set against HSE06's band edges", "program": "VASP 6.6.1, with our DFT code for the band edges and the permittivity, and pydefect 0.10.1 for the correction", "known_error": "Twenty donors' levels were 0.15 eV from measured ones on average, but the seven deeper than 0.1 eV were 0.4 off and the worst 1.4; formation energies were 0.5 eV off for Schottky and Frenkel pairs, nearly all in halides, and a like calculation of neutral oxygen vacancies was 0.8 eV off."}, "notes": ["Charges from +1 to −1 were calculated, in a supercell of 80 atoms whose images lie 11.5 Å apart. There, at one mean-value k-point, away from Γ, VASP relaxed ten defect structures with PBEsol, and then, with r²SCAN, the best at each charge that the defect held. A relaxation stops, often at its first step in the second functional, once it is predicted to gain under 4 meV more in the first or 8 meV in the second, and that gain is counted. One that runs out of steps may have up to 50 meV left. The size correction (after Kumagai and Oba) uses a static permittivity of 21 to 25 by axis.", "Only the nearest neighbours are listed, so longer bonds may be left out. In such a compound of Mo, HSE06's gap may be too wide as well as too narrow, and the levels' depths err with it. The edges' error also passes into the formation energies of charged states, and of those with a shallow or localised carrier.", "The remaining notes are on the crystal's structure and ground state.", "The gap in r²SCAN is typically 20 to 30% too narrow, by our tests."], "caution": "Some of these results are doubtful; see the notes after them.", "structure": {"cell": {"a": 5.749, "b": 5.871, "c": 9.979, "beta": 124.98}, "sites": [["Sr", "4e", 0.2583, 0.044, 0.7486], ["Ca", "2a", 0, 0, 0], ["Mo", "2d", 0.5, 0, 0.5], ["O", "4e", 0.191, 0.0268, 0.2733], ["O", "4e", 0.2714, 0.687, 0.04], ["O", "4e", 0.3644, 0.2322, 0.0475]], "relaxed_in": "r²SCAN", "starting_structure": "a measured one from the Crystallography Open Database"}, "values": {"host_band_gap_eV": 3.78, "stable_charges": [1, 0], "further_charges_may_be_stable": true, "transition_levels": [{"charges": "+1/0", "above_valence_band_eV": 3.11, "below_conduction_band_eV": 0.68, "kind": "electron localised at the defect"}], "formation_energy_with_fermi_level_at_valence_band_top_eV": {"+1": -3.37, "0": -0.27}, "formation_energy_with_fermi_level_in_mid_gap_eV": -1.48, "growth_for_these_energies": {"favours_the_defect": "most", "chemical_potentials_from_elements_at_0_K_eV": {"La": -4.08, "Sr": -2.78}, "in_equilibrium_with": ["solid CaO from the Materials Project", "solid La₅Mo₂O₁₂ (structure by analogy)", "solid SrMoO₃ from the Materials Project"]}, "unpaired_electrons": {"+1": 0, "0": 1}, "capture_of_a_carrier": {"charge_before": 0, "captures": "hole", "zero_phonon_line_eV": 3.11, "relaxation_energy_eV": 0.85, "mean_phonon_energy_meV": 76, "huang_rhys_factor": 11.2, "classical_barrier_to_nonradiative_capture_eV": 1.49, "emission_peak_if_radiative_eV": 2.26, "emission_width_at_300_K_eV": 0.63}}, "ground_state": {"method": "r²SCAN", "program": "our DFT code", "energy_above_hull_meV_per_atom": 0, "magnetic_order": "none"}, "notes_on_the_results": {"notes": ["Its formation energy is below zero at every Fermi level, so either the crystal takes up this defect in bulk, or a competing phase that would limit it isn't listed.", "Aligned by the mean electrostatic potential, HSE06's valence-band top lies 0.74 eV below r²SCAN's, and its conduction-band bottom 0.27 eV above r²SCAN's, whose gap is 2.78 eV with the supercell's settings. Unless it is said below, a deep level stays put while those edges move, so its depth changes by that edge's shift.", "At the level (+1/0) the electron is localised on a single Mo (one with 6 O neighbours). Its energy is taken from the orbital that it fills, in the distorted cell with that orbital empty, since r²SCAN would spread it out, and moves with the conduction-band bottom from r²SCAN to HSE06. It isn't known whether the defect can turn negative, since no starting structure put a second electron into the first one's distortion.", "At a charge of +1, it has 8 O at 2.40 to 2.85 Å, where Sr had 8 O at 2.50 to 2.90 Å. At a charge of 0 the defect has the localised electron. 70% of its orbital is on one Mo, with 12% in all on two O nearby. The Mo's 6 bonds to O, of 1.90 to 1.96 Å, lengthen by between 0.00 and 0.07 Å.", "At a charge of 0 the defect can capture a hole from the valence-band top, which frees 3.11 eV. The atoms then move, by 2.0 amu^½ Å in mass-weighted distance, and give 0.85 eV to phonons, so the emission peaks at 2.26 eV. Of that relaxation, 0.35 eV is the correction for the cell's size, mostly for the ions' polarisation beyond it. The motion and its forces are only those within the cell. By the forces that set off that motion, the phonons' mean energy is 76 meV, and so the Huang–Rhys factor is 11. That makes the band 0.60 eV wide at half its height in the cold, and 0.63 eV at 300 K. The two states' parabolas cross 1.5 eV up, which is the classical barrier to capture without light. Any error in HSE06's gap passes into these energies. Stiff modes rule the phonons' mean energy, so the Huang–Rhys factor is a lower bound. The hole is taken from its band's edge, though by this method it first traps itself in this crystal, by 0.89 eV, which would lower the zero-phonon line by as much. In our tests in GaN, this method's emission peaks were 0.15 to 0.9 eV too low.", "Where La has a partly filled d or f shell, its levels are less sure, since r²SCAN misplaces such a shell. At a charge of −1 the extra electrons spread widely from each of the search's usual starting structures that settled in PBEsol, whose conduction band lies too low. So four distorted starting structures were relaxed again at a k-point where that band lies 0.11 eV higher. None gave a settled structure with those electrons localised in the gap. A DX centre isn't ruled out.", "By this method an electron also traps itself in the perfect crystal, by 0.35 eV, so no more than the rest of its depth binds it to the defect.", "O₂ is taken as no richer than at 1000 K and 1 bar, and all else is at 0 K. With the Fermi level less than 3.37 eV above the valence-band top its energy is below zero, so it would form until it had pushed the Fermi level back."]}, "run_times": {"this_property": ["Our DFT code, r²SCAN single point (20 atoms, 36 k-points): 19 s on 4 vCPUs (AMD EPYC).", "Our DFT code, HSE06 single point with band energies (20 atoms, 36 k-points, bands at 6 k-points): 3.0 min on 16 vCPUs (AMD EPYC).", "Our DFT code, r²SCAN single point with band energies (20 atoms, 64 k-points, bands at 4 k-points): 29 s on 4 vCPUs (AMD EPYC).", "Our DFT code, r²SCAN DFPT Γ-point phonons, permittivity and Born charges with their ground state (20 atoms, 60 k-points, further k-points of its own for the field's response): 63 s on 16 vCPUs (AMD EPYC).", "pydefect, finite-size charge corrections, 17 runs: 2 to 3 s each on 4 vCPUs, summing to 37 s.", "Its runs, timed or not, include those on the perfect crystal, and any on an element, but not those behind its hull of competing phases."]}}